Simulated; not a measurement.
{"formula": "WSb2O6", "space_group": "P-1", "property": "point defect", "of": {"defect": "Mn on W's site", "site": ["W", "2i", 0.2277, 0.2714, 0.0107]}, "method": {"name": "HSE06 supercell at one k-point, with the atoms held where r²SCAN left them after a search in PBEsol, and corrected for its size", "program": "VASP 6.6.1, with our DFT code for the band gap and the permittivities, and pydefect 0.10.1 for the correction", "known_error": "Twelve levels of V to Ni in five semiconductors, none an oxide or halide, lay 0.2 eV too near the valence band on average and up to 0.75."}, "notes": ["Only the nearest neighbours are listed, so longer bonds may be left out.", "In such a compound of W, HSE06's gap may be too wide as well as too narrow, and the levels' depths err with it.", "The remaining notes are on the crystal's structure and ground state.", "The gap in r²SCAN is typically 20 to 30% too narrow, by our tests."], "caution": "Some of these results are doubtful; see the notes after them.", "structure": {"cell": {"a": 7.471, "b": 7.501, "c": 10.252, "alpha": 70.81, "beta": 71.17, "gamma": 83.31}, "sites": [["W", "2i", 0.2277, 0.2714, 0.0107], ["W", "2i", 0.2681, 0.7734, -0.0002], ["Sb", "2i", 0.0683, 0.1255, 0.671], ["Sb", "2i", 0.1279, 0.5683, 0.6682], ["Sb", "2i", 0.3787, 0.9235, 0.3335], ["Sb", "2i", 0.425, 0.374, 0.3319], ["O", "2i", 0.0246, 0.7439, 0.9432], ["O", "2i", 0.0895, 0.7337, 0.1866], ["O", "2i", 0.1241, 0.8023, 0.434], ["O", "2i", 0.1942, 0.3774, 0.5635], ["O", "2i", 0.2424, 0.0895, 0.1852], ["O", "2i", 0.2504, 0.4747, 0.0599], ["O", "2i", 0.2453, 0.0253, 0.9435], ["O", "2i", 0.2659, 0.4031, 0.813], ["O", "2i", 0.3079, 0.1173, 0.4354], ["O", "2i", 0.3833, 0.69, 0.5626], ["O", "2i", 0.4011, 0.7576, 0.8147], ["O", "2i", 0.4749, 0.7541, 0.0577]], "relaxed_in": "r²SCAN", "starting_structure": "a calculated one from the Materials Cloud three-dimensional crystals database, as copied in the data set Massive Atomic Diversity"}, "values": {"host_band_gap_eV": 2.44, "stable_charges": null, "transition_levels": [{"charges": "0/-2", "above_valence_band_eV": null, "below_conduction_band_eV": null}, {"charges": "-2/-3", "above_valence_band_eV": null, "below_conduction_band_eV": null}]}, "ground_state": {"method": "r²SCAN", "program": "our DFT code", "energy_above_hull_meV_per_atom": 0, "magnetic_order": "none"}, "notes_on_the_results": {"notes": ["Charges from +1 to −3 were calculated, in a supercell of 72 atoms whose images lie 10.0 Å apart. There, at one mean-value k-point, away from Γ, VASP relaxed 30 defect structures with PBEsol, and then, with r²SCAN, the best at each charge that the defect held. A relaxation stops, often at its first step in the second functional, once it is predicted to gain under 4 meV more in the first or 8 meV in the second, and that gain is counted. One that runs out of steps may have up to 50 meV left. The size correction (after Kumagai and Oba) uses a static permittivity of 19 to 76 by axis. Of two sites it is on the one that is lowest at a charge of +1, by 0.10 eV in PBEsol. Its other charges were started only there, and on another site its levels may differ.", "VASP then ran HSE06 on five of the defect's structures and on the perfect cell, with the atoms held. Those are the states that were stable in r²SCAN or might become so, with any other spin that lay lowest in PBEsol but that neither of the two could hold, and the hybrid hasn't tested any other charge. The valence-band top is the perfect cell's highest level, moved by r²SCAN's step from its k-point to the true top, and the gap of 2.4 eV is HSE06's by our DFT code. These values leave out spin–orbit coupling, which narrows the ground state's gap by 0.02 eV.", "The study in r²SCAN has these doubts. At a charge of +1, but for the move of the valence-band top to HSE06's, holes are bound hardly more deeply than in the perfect crystal, if at all, and may lie on the host. So that charge isn't counted. Whether a charge more positive than 0 is stable isn't known, since that turns on an energy that this method can't give. The hybrid ran only on its structures, so a level beside a charge of +1 isn't settled here either.", "As the Fermi level rises through the gap, the defect's charge seems to go from 0 to −2, then −3. (0/−2) isn't settled, and came out 0.38 eV above the valence-band top and 2.06 eV below the conduction-band bottom. It takes more than one electron at once, but there the charge −1 lies 0.04 eV higher, so near that a negative U isn't shown. (−2/−3) isn't settled, and came out 0.85 eV above the valence-band top and 1.59 eV below the conduction-band bottom. No positive state was found to be stable in the gap.", "Counting from the valence-band top, the study from r²SCAN's energies, in the same gap, has (+1/0) at 0.00 eV; (0/−1) at 0.45 eV; (−1/−2) at 0.62 eV; (−2/−3) at 1.38 eV. Not all of that study's levels are settled.", "At a charge of 0, with one unpaired electron and 62% of the atoms' spin on one Mn, it has 6 O at 1.77 to 2.07 Å, where W had 6 O at 1.80 to 2.15 Å. At a charge of −2, with three unpaired electrons and 94% of the atoms' spin on one Mn, it has 6 O at 1.84 to 2.04 Å, where W had 6 O at 1.80 to 2.15 Å. At a charge of −3, with four unpaired electrons and 95% of the atoms' spin on one Mn, it has 6 O at 1.88 to 2.18 Å, where W had 6 O at 1.80 to 2.15 Å.", "At a charge of −1, HSE06 leaves a force of 1.0 eV/Å, net of any in the perfect cell, on an atom of a localised state that misses being stable by 0.04 eV, so that state might gain up to some tenths of an eV by relaxing.", "Where Mn has a partly filled d or f shell, its levels are less sure, since its structures and spins come from semilocal functionals, and a hybrid too can misplace such a shell. At a charge of 0 the host's own atoms have taken moments in the hybrid, which the runs without spin lack. That can make it far too stable, so these levels and energies can't be trusted."]}, "run_times": {"this_property": ["Our DFT code, r²SCAN single point (36 atoms, 18 k-points): 23 s on 4 vCPUs (Intel Xeon 6975P-C).", "Our DFT code, HSE06 single point (36 atoms, 18 k-points): 93 s on 32 vCPUs (AMD EPYC).", "Our DFT code, r²SCAN single point with band energies (36 atoms, 45 k-points, bands at 4 k-points): 56 s on 4 vCPUs (Intel Xeon 6975P-C).", "Our DFT code, r²SCAN DFPT Γ-point phonons, permittivity and Born charges with their ground state (36 atoms, 40 k-points, further k-points of its own for the field's response): 6.6 min on 16 vCPUs (AMD EPYC).", "Our DFT code, r²SCAN DFPT Γ-point phonons with their ground state (36 atoms, 140 k-points): 23 min on 16 vCPUs (AMD EPYC).", "pydefect, finite-size charge corrections, 34 runs: 1 to 3 s each on 4 vCPUs, summing to 68 s.", "Its runs, timed or not, include those on the perfect crystal, and the semilocal search for the defect's structures."]}}